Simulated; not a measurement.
{"property": "capture of carriers at a defect's level", "host": "diamond", "formula": "C", "space_group": "Fd-3m", "defect": "Sn on a site of C next to Sn on a site of C", "symbol": "Sn_C–Sn_C", "level": "(+1/0)", "series": ["Capture at the levels of Sn_C–Sn_C in diamond", "Capture at the (+1/0) level of Sn_C in diamond, alone and with a neighbouring defect"], "method": "Every value is calculated by DFT, and not measured, in our plane-wave PAW DFT code. Each is under its method's name: the screened hybrid HSE06; DD-r²SCAN, which is r²SCAN with a share of 1/ε∞ = 0.173 of unscreened exact exchange; the middle-range hybrid HISS; or plain r²SCAN, whose gap is too narrow. The cell has 216 sites, on r²SCAN's lattice, with a shifted 2×2×2 k-mesh and smooth cutoffs centred on 390 eV (HSE06, DD-r²SCAN, HISS and r²SCAN). Each charge's start came from a search of many sites, shapes and spins in r²SCAN and HSE06, on an earlier build. HSE06 relaxed those starts. To find two states that a downhill path joins, one charge's structure is then given the other charge and relaxed. Each method relaxed both states at those spins, and followed each along the line through the minima, with closed shells kept unpolarised. Lower electronic states were searched for at both minima's structures, and not at the other points. The points take a looser SCF tolerance than the default, which moved a test's energy by under 0.2 meV. Where the carrier leaves its orbital on the defect, the difference of the two curves is extended as a straight line. Levels have Kumagai and Oba's correction (Phys. Rev. B 89, 195205), and count from that method's own band edges. Cross-sections follow Alkauskas, Yan and Van de Walle (Phys. Rev. B 90, 075202), on each method's anharmonic curves. All take HSE06's electron–phonon coupling with the bands within 26 meV of the edge, uncorrected for the cell's charge, and a point charge's Sommerfeld factor at HSE06's harmonic mean mass. That analysis is by our own code. There is no spin–orbit coupling, dispersion term, vibrational entropy or narrowing of the gap by vibrations.", "lab_check": {"result": "This kind missed most of the marks that were set before it was compared with measurements. Only its levels passed. The figures are HSE06's, mostly for Si, Ge and GaN, and no gate oxide or silicon nitride was checked.", "levels": "Passed in HSE06 and DD-r²SCAN, and missed in the other two. 55 of 57 were found, and missed by 0.13 eV on average (10% of the gap), and by up to 0.67. DD-r²SCAN's missed by 0.13, HISS's by 0.18 and r²SCAN's by 0.28. Differences within a host missed by 0.14 eV, which is 90% of their mean size, though those over 0.2 eV had the right sign in 93% of pairs. The only three in oxides (Ga₂O₃ and ZnO) were all about 0.4 eV too shallow (34 to 71% of their depth). HSE06's gaps of GaN and AlN are 8% too narrow, and the other hybrids' 5 to 16% too wide. Oxides' gaps may be further off.", "relaxation_energies": "Missed. 20 were too large by 0.17 eV on average (53% of the measured mean), as an offset and not a factor, and the other hybrids' were larger still. In GaN about 0.07 eV of that comes from how the measured ones are defined. Changes within a host were good to 28%, and those over 0.1 eV had the right sign in 96% of pairs. Ten phonon energies were 37% too low, largely as they leave out the ions beyond the cell.", "light": "Missed. All 16 energies were too low, by 0.45 eV on average (17%; DD-r²SCAN's missed by 12% and HISS's by 11%) and by up to 1.3 in ZnO, though changes over 0.2 eV within a host all had the right sign. Ten widths in GaN were within 11% on average, but their order was unreliable.", "cross_sections": "Missed badly. 30 of 44 got a value. The 16 that release under three times their relaxation energy were off by a median factor of 10, and by up to 10⁵. The other 14 were off by a median factor of about 6,000, and by up to 10¹⁰ or more, nearly all too low, as were all 7 at attractive centres.", "barriers": "Missed. The cross-sections' own had a value for only 11, which missed by 0.02 eV on average, or as much as their size. Of the 16 classical barriers on the curves, 8 were under 0.1 eV, and the rest were 0.12 to 2.3 eV. So a high barrier or a small cross-section here doesn't show that the real capture is slow."}, "known_error": "A random sample, of 69 levels of 25 defects, was repeated in HSE06 in a cell about twice as large, at one k-point. In gaps over 2 eV the levels moved by 0.3% of the gap on average, the relaxation energies by 1.5% of their mean and the barriers by 5% of theirs. In narrower gaps those were 1.3%, 7% and 27%, the last mostly in a few cases. Cross-sections typically moved under twofold, but at worst by over 10⁵ (in Ge). By the later, fuller set of those repeats, about one in nine distances between the minima, and one in seven Huang–Rhys factors, moved by 10% or more. Searching 26 crossings in all coordinates changed their barriers by about 20% of their mean, and lowered 5 by over 0.1 eV. In a small cell, VASP's HSE06 repeated 172 sums of the two relaxation energies to 0.3% of their mean in the wider gaps, and to 0.5% in the narrower. In one more it ended in another electronic state, and was 55% higher. A barrier that rests on an extended curve is rough. Searching 61 defects again, with three times the random moves, found a lower state at 7 of their 183 stable charges (4%).", "definitions": "Q is the mass-weighted distance along the straight line from the higher charge's minimum (x = 0) to the lower's (x = 1). A charge's relaxation energy is its energy at the other's structure above its own minimum. Its phonon energy is from the cell's curvature along Q about that minimum, and its Huang–Rhys factor counts the phonons in its relaxation. A barrier on the curves is the least classical energy at which the two states meet, with the carrier at its band's edge. Tunnelling or a crossing off the line can make a real activation energy far lower, and a repulsive centre's field adds to it. Marcus's is (released − λ)²/4λ, for the mean relaxation energy λ, where the two are within twofold. A capture is inverted if it releases more than the final charge's relaxation energy. Light's energies are vertical ones, between the level and that band's edge. They're given where they lie in the gap and both charges keep the carrier on the defect, and don't show that it glows. A width is at half height, for a Gaussian. It takes one vibration along the line for all those in the cell, and so is narrower than they would give wherever soft and stiff ones both take part. A cross-section is for direct capture by many phonons alone, into one final structure, and is the coefficient over √(3kT/m), with the density-of-states mass. It leaves out capture through excited or hydrogen-like states, other vibrations, Auger capture and light, so a real one can be far larger. The carrier is taken to be in its band, though many oxides trap holes by themselves. A host's atom between the sites, with an empty site beside it, has sometimes just swung aside by about 1 Å, with its bonds whole. A small v is a vacancy.", "band_gap_eV": {"HSE06": 5.29, "DD-r²SCAN": 5.59, "HISS": 6.02, "r²SCAN": 4.36}, "level_above_valence_band_eV": {"HSE06": 2.07, "DD-r²SCAN": 2.26, "HISS": 2.39, "r²SCAN": 1.7}, "distance_between_the_minima_u½Å": {"HSE06": 0.75, "DD-r²SCAN": 0.76, "HISS": 0.78, "r²SCAN": 0.73}, "longest_move_of_an_atom_Å": {"HSE06": 0.05, "DD-r²SCAN": 0.05, "HISS": 0.05, "r²SCAN": 0.05}, "states": [{"charge": 1, "net_spin_μB": 1, "structure_in_HSE06": "One Sn lies 0.37 Å from a 4-fold site of C, with 6 C at 1.86 to 2.34 Å and 1 Sn at 2.29 Å. One Sn lies 0.37 Å from a 4-fold site of C, with 6 C at 1.86 to 2.34 Å and 1 Sn at 2.29 Å. Those two atoms are 2.29 Å apart.", "relaxation_energy_eV": {"HSE06": 0.28, "DD-r²SCAN": 0.29, "HISS": 0.31, "r²SCAN": 0.27}, "phonon_energy_meV": {"HSE06": 64, "DD-r²SCAN": 64, "HISS": 64, "r²SCAN": 64}, "Huang_Rhys_factor": {"HSE06": 4.4, "DD-r²SCAN": 4.6, "HISS": 4.8, "r²SCAN": 4.2}}, {"charge": 0, "net_spin_μB": 0, "structure_in_HSE06": "One Sn lies 0.34 Å from a 4-fold site of C, with 6 C at 1.87 to 2.38 Å and 1 Sn at 2.22 Å. One Sn lies 0.34 Å from a 4-fold site of C, with 6 C at 1.87 to 2.38 Å and 1 Sn at 2.22 Å. Those two atoms are 2.22 Å apart.", "relaxation_energy_eV": {"HSE06": 0.3, "DD-r²SCAN": 0.31, "HISS": 0.33, "r²SCAN": 0.28}, "phonon_energy_meV": {"HSE06": 68, "DD-r²SCAN": 68, "HISS": 69, "r²SCAN": 68}, "Huang_Rhys_factor": {"HSE06": 4.4, "DD-r²SCAN": 4.5, "HISS": 4.8, "r²SCAN": 4.1}}], "electron_capture": {"reaction": "Sn_C–Sn_C(+1) + e⁻ → Sn_C–Sn_C(0)", "centre": "attractive", "energy_released_eV": {"HSE06": 3.22, "DD-r²SCAN": 3.32, "HISS": 3.63, "r²SCAN": 2.66}, "barrier_on_the_curves_eV": {"HSE06": "over 2.5", "DD-r²SCAN": "over 2.5", "HISS": "over 2.5", "r²SCAN": "over 2.5"}, "Marcus's_barrier_eV": {"HSE06": "over 2.5", "DD-r²SCAN": "over 2.5", "HISS": "over 2.5", "r²SCAN": "over 2.5"}, "emitted_light_eV": {"HSE06": 2.93, "DD-r²SCAN": 3.02, "HISS": 3.3, "r²SCAN": 2.38}, "its_width_at_0_K_eV": {"HSE06": 0.33, "DD-r²SCAN": 0.34, "HISS": 0.35, "r²SCAN": 0.32}, "absorbed_light_that_frees_the_carrier_eV": {"HSE06": 3.5, "DD-r²SCAN": 3.62, "HISS": 3.94, "r²SCAN": 2.92}, "doubts_on_the_cross_section": "In HSE06 the capture releases over three times its relaxation energy, where one vibration gives far too little, and other routes usually take over. An attractive centre often captures much faster through its hydrogen-like states.", "direct_multiphonon_cross_section_at_300_K_cm²": {"HSE06": "under 1e-24", "DD-r²SCAN": "under 1e-24", "HISS": "under 1e-24", "r²SCAN": "under 1e-24"}, "in_HSE06": {"coupling_eV_per_u½Å": 0.022, "coupling_taken_at": "Sn_C–Sn_C(0)", "Sommerfeld_factor_at_300_K": 17.0}}, "hole_capture": {"reaction": "Sn_C–Sn_C(0) + h⁺ → Sn_C–Sn_C(+1)", "centre": "neutral", "energy_released_eV": {"HSE06": 2.07, "DD-r²SCAN": 2.26, "HISS": 2.39, "r²SCAN": 1.7}, "barrier_rests_on_an_extended_curve_in": "r²SCAN", "barrier_on_the_curves_eV": {"HSE06": "over 2.5", "DD-r²SCAN": "over 2.5", "HISS": "over 2.5", "r²SCAN": "over 2.5"}, "Marcus's_barrier_eV": {"HSE06": "over 2.5", "DD-r²SCAN": "over 2.5", "HISS": "over 2.5", "r²SCAN": 1.89}, "emitted_light_eV": {"HSE06": 1.79, "DD-r²SCAN": 1.97, "HISS": 2.08, "r²SCAN": 1.44}, "its_width_at_0_K_eV": {"HSE06": 0.32, "DD-r²SCAN": 0.32, "HISS": 0.33, "r²SCAN": 0.31}, "absorbed_light_that_frees_the_carrier_eV": {"HSE06": 2.37, "DD-r²SCAN": 2.57, "HISS": 2.72, "r²SCAN": 1.98}, "doubts_on_the_cross_section": "In HSE06 the capture releases over three times its relaxation energy, where one vibration gives far too little, and other routes usually take over.", "direct_multiphonon_cross_section_at_300_K_cm²": {"HSE06": "under 1e-24", "DD-r²SCAN": "under 1e-24", "HISS": "under 1e-24", "r²SCAN": "under 1e-24"}, "in_HSE06": {"coupling_eV_per_u½Å": 0.0084, "coupling_taken_at": "Sn_C–Sn_C(+1)", "Sommerfeld_factor_at_300_K": 1.0}}, "agreement_between_methods": {"the_level_lies": {"in the gap's lower half": "HSE06, DD-r²SCAN, HISS and r²SCAN"}, "the_lower_barrier_on_the_curves_is": {"neither, within 0.05 eV or both too high": "HSE06, DD-r²SCAN, HISS and r²SCAN"}, "the_electron's_capture_is": {"inverted": "HSE06, DD-r²SCAN, HISS and r²SCAN"}, "the_hole's_capture_is": {"inverted": "HSE06, DD-r²SCAN, HISS and r²SCAN"}, "range_of_λ_among_the_hybrids_as_percent_of_its_mean": 10}, "atoms_in_HSE06": {"orbital_that_takes_the_carrier": "By Löwdin's projections at x = 0.5 and one k-point, which can make like atoms differ, it has 26% on Sn1 (mostly p) and 26% on Sn2 (mostly p), and 3% on the half of the atoms that is furthest from the defect.", "bonds_and_near_distances_that_change_most_Å_from_+1_to_0": ["Sn1–Sn2 2.288 → 2.221", "C7–Sn2 2.336 → 2.378", "C9–Sn1 2.336 → 2.378", "C10–Sn1 2.336 → 2.378", "C8–Sn2 2.336 → 2.377", "C11–Sn1 2.336 → 2.377"], "columns": "atom | place at x = 0, in Å from the defect's middle | move to x = 1, in Å | moments at x = 0 and 1, in μB", "nearest_atoms": ["Sn1 | 0.66 -0.66 0.66 | -0.02 0.02 -0.02 | 0.21 0.00", "Sn2 | -0.66 0.66 -0.66 | 0.02 -0.02 0.02 | 0.21 0.00", "C1 | -1.54 -0.72 -1.54 | -0.02 0.03 -0.02 | 0.04 0.00", "C2 | -1.54 1.54 0.72 | -0.02 0.02 -0.03 | 0.04 0.00", "C3 | 1.54 -1.54 -0.72 | 0.02 -0.02 0.03 | 0.04 0.00", "C4 | -0.72 -1.54 1.54 | 0.03 -0.02 0.02 | 0.04 0.00", "C5 | 0.72 1.54 -1.54 | -0.03 0.02 -0.02 | 0.04 0.00", "C6 | 1.54 0.72 1.54 | 0.02 -0.03 0.02 | 0.04 0.00", "C7 | -2.30 0.39 -2.30 | -0.01 0.01 -0.01 | 0.02 0.00", "C8 | -0.39 2.30 -2.30 | -0.01 0.01 -0.01 | 0.02 0.00", "C9 | 2.30 -0.39 2.30 | 0.01 -0.01 0.01 | 0.02 0.00", "C10 | 0.39 -2.30 2.30 | 0.01 -0.01 0.01 | 0.02 0.00", "C11 | 2.30 -2.30 0.39 | 0.01 -0.01 0.01 | 0.02 0.00"]}, "curves_in_HSE06": {"columns": "x | Q in u½Å | the cell's energy in eV above its own minimum, of Sn_C–Sn_C(+1) | of Sn_C–Sn_C(0). Brackets mark a point that the curve leaves out, as one charge's electrons are changing their state there or before it, and a dash one that wasn't obtained.", "points": ["-3.24 | -2.42 | 2.589 | 4.570", "-2.34 | -1.75 | 1.390 | 2.971", "-1.51 | -1.13 | 0.591 | 1.739", "-0.71 | -0.53 | 0.135 | 0.840", "0.00 | 0.00 | 0.000 | 0.295", "0.25 | 0.19 | 0.017 | 0.168", "0.50 | 0.37 | 0.069 | 0.075", "0.75 | 0.56 | 0.157 | 0.019", "1.00 | 0.75 | 0.281 | 0.000", "1.68 | 1.26 | 0.813 | 0.147", "2.36 | 1.77 | 1.656 | 0.612", "3.04 | 2.28 | 2.814 | 1.413", "3.73 | 2.79 | 4.359 | 2.615"]}, "host_crystal": {"primitive_cell_Å": ["0.0000 1.7799 -1.7799", "-1.7799 -1.7799 0.0000", "0.0000 1.7799 1.7799"], "supercell_matrix": [[-3, 0, 3], [-3, 0, -3], [-3, -6, -3]], "nearest_image_Å": 10.7, "means_over_directions_in_r²SCAN": {"optical_permittivity": 5.78, "static_permittivity": 5.78}, "masses_of_one_band_and_valley_in_HSE06": {"electron": {"density_of_states": 0.48, "harmonic_mean": 0.37}, "hole": {"density_of_states": 0.61, "harmonic_mean": 0.33}}}, "notes_on_the_results": {"notes_with_values_in_HSE06_unless_they_name_another_method": ["In the search for starts this pair at +1 and 0 lay above its separated parts at every Fermi level, so there it isn't bound, and would last only while they can't move."]}, "run_times": ["HSE06 relaxation and search for lower electronic states in our DFT code, 3 runs (216 atoms): 20 to 24 s each on one H100.", "HSE06 in our DFT code: both charges' relaxations, the points of both curves, and the searches for lower electronic states (216 atoms): 160 s on one H100.", "HSE06 relaxation of the perfect supercell, and band edges in the primitive cell, in our DFT code (216 atoms): 9 s on one H200.", "HSE06 electron–phonon couplings with the band edges in our DFT code (216 atoms): 102 s on one H100.", "DD-r²SCAN in our DFT code: both charges' relaxations, the points of both curves, and the searches for lower electronic states (216 atoms): 174 s on one H100.", "DD-r²SCAN relaxation of the perfect supercell, and band edges in the primitive cell, in our DFT code (216 atoms): 15 s on one H200.", "HISS in our DFT code: both charges' relaxations, the points of both curves, and the searches for lower electronic states (216 atoms): 306 s on one H100.", "HISS relaxation of the perfect supercell, and band edges in the primitive cell, in our DFT code (216 atoms): 27 s on one H200.", "r²SCAN in our DFT code: both charges' relaxations, the points of both curves, and the searches for lower electronic states (216 atoms): 989 s on 32 vCPUs (AMD EPYC 9755).", "r²SCAN relaxation of the perfect supercell, and band edges in the primitive cell, in our DFT code (216 atoms): 27 s on 32 vCPUs (Intel Xeon)."]}